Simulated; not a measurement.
{"formula": "Rb2ReF6", "space_group": "P-3m1", "property": "Bader charges", "method": {"name": "r²SCAN, with Bader's analysis of the density", "program": "our DFT code", "known_error": "In our tests on over 100 crystals, our DFT code's and VASP's mean charges of an element differed by 0.01 e in the median, and by about 0.3 e at most, in perchlorates, where our DFT code's match a calculation with all the electrons."}, "notes": ["A Bader charge is not an oxidation state: in a salt it's usually smaller, and in an alloy it also counts how the atoms share the space.", "Our own script averages the atoms' charges, and gives any maximum of the density on a bond between two like atoms of a non-metal or metalloid to those atoms.", "The values leave out spin–orbit coupling.", "The remaining notes are on the crystal's structure and ground state.", "With spin–orbit coupling a gap in r²SCAN is usually too narrow, so it needn't be nearer the real one than the gap without.", "The magnetic orders were compared without spin–orbit coupling, which is strong on Re, and can change which is lowest.", "r²SCAN can choose the wrong magnetic order, or give one to a crystal that really has none."], "caution": "The crystal's structure or ground state is in some doubt; see the notes after the results.", "values": {"mean_charges_e": {"Rb": 0.93, "Re": 2.51, "F": -0.73}, "mean_basin_volumes_Å3": {"Rb": 24.1, "Re": 11.6, "F": 14.8}}, "structure": {"cell": {"a": 6.024, "c": 4.723}, "sites": [["Rb", "2d", "1/3", "2/3", 0.2935], ["Re", "1a", 0, 0, 0], ["F", "6i", 0.1586, 0.8414, 0.7762]], "relaxed_in": "r²SCAN", "starting_structure": "a calculated one from the Materials Project"}, "ground_state": {"method": "r²SCAN", "program": "our DFT code", "energy_above_hull_meV_per_atom": 0, "magnetic_order": "antiferromagnetic"}, "notes_on_the_results": {"notes": ["The remaining notes are on the crystal's structure and ground state.", "Without a U, the gap in r²SCAN of a compound with moments on an open d shell can be several times too narrow."]}, "run_times": {"this_property": ["Our DFT code, r²SCAN single point with Bader charges (18 atoms, 144 k-points, spin-polarised): 35 s on 16 vCPUs (Intel Xeon)."]}}